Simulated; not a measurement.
{"formula": "CuInO2", "space_group": "R-3m", "property": "relaxed structure and ground state", "method": {"name": "RPBE", "program": "dft", "in_general": "The crystal is relaxed with density functional theory in a plane-wave PAW code, using RPBE, a GGA functional, with spin. DFT starts from a learned potential's guess (PET-MAD or PET-OMat) where that lies near the starting structure, and from the starting structure too where the guess goes far. A few collinear magnetic orders are tried wherever a moment survives, and the relaxation keeps the starting symmetry unless such an order lowers it. All this is at 0 K, for perfectly ordered crystals, without zero-point energy, spin–orbit coupling, a Hubbard U or long-range dispersion forces."}, "values": {"volume_Å3_per_atom": 14.67, "density_g_per_cm3": 5.95, "formation_energy_eV_per_atom": -1.005, "band_gap_eV": 0.17, "least_direct_gap_eV": 0.52, "magnetic_order": "none"}, "structure": {"cell": {"a": 3.395, "c": 17.639}, "sites": [["Cu", "3a", 0, 0, 0], ["In", "3b", 0, 0, 0.5], ["O", "6c", 0, 0, 0.1059]], "relaxed_in": "RPBE", "starting_structure": "a measured one from the Crystallography Open Database", "before_relaxation": {"space_group": "R-3m", "cell": {"a": 3.292, "c": 17.388}, "sites": [["Cu", "3a", 0, 0, 0], ["In", "3b", 0, 0, 0.5], ["O", "6c", 0, 0, 0.1061]]}}, "measured": ["Measured at an unlisted temperature: a = 3.292 Å and c = 17.388 Å (Shimode et al., Journal of Solid State Chemistry 151, 16, 2000; COD 1521924). The relaxed volume is 7.9% larger. In the measured cell, the relaxed fractional coordinates put every atom within 0.01 Å of its measured place."], "notes_on_the_results": {"notes": ["Relaxed CuInO₂: space group R-3m, 4 atoms in the primitive cell, 14.67 Å³ per atom, 5.95 g/cm³", "Neighbours: Cu has 2 O at 1.87 Å (180° apart). In has 6 O at 2.23 Å [InO₆ octahedron, angles 81 to 99°]. O has 1 Cu at 1.87 Å and 3 In at 2.23 Å. The shortest Cu–Cu distance is 3.40 Å, In–In 3.40 Å and Cu–In 3.53 Å.", "Formation energy: −1.005 eV per atom, from fcc Cu (space group Fm-3m), tetragonal In (space group I4/mmm) and O₂ molecules.", "Magnetism: no moments. No lower state came from starting with parallel or opposed spins.", "Band gap (RPBE): 0.17 eV, indirect, from a point near k = (0.31, 0.31, 1.5) to Γ. The least direct gap is 0.52 eV, at Γ. Here k is in the reciprocal axes of the conventional cell."]}, "run_times": {"this_calculation": ["RPBE single point, 5 runs: from 3 s (4 atoms, 256 k-points, light settings) to 8 s (4 atoms, 196 k-points, spin-polarised) on 4 vCPUs, summing to 25 s.", "RPBE relaxation (4 atoms, 432 k-points, 8 steps): 15 s on 4 vCPUs (Intel Xeon).", "RPBE single point with band energies, 2 runs (4 atoms, 400 k-points): 3 s (bands at 27 k-points) and 5 s (bands at 214 k-points) on 4 vCPUs (Intel Xeon).", "Together these used 3.2 vCPU-minutes."]}}